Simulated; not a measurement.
{"formula": "LaCu2", "space_group": "P6/mmm", "property": "thermal expansion", "method": {"name": "the quasi-harmonic approximation to first order (Grüneisen's relation), by finite displacements in r²SCAN", "program": "The DFT code for the forces and stresses, with our own scripts for the phonons and their sums", "known_error": "In our test of r²SCAN on 24 metals, mostly elements, the mean coefficient near 300 K was typically 10% from the measured one, and nine in ten were within 27%, while along an axis r²SCAN and PBEsol differed by up to 7 × 10⁻⁶/K in seven metals, and by 17 in a layered one."}, "notes": ["The phonons are frozen waves at 6 special wavevectors, in supercells of up to 12 atoms, with the crystal pulled and pushed by up to 0.8%.", "The modes and the stiffness are kept as at 0 K, so above 300 K a real crystal's coefficient usually rises further than these do.", "The full quasi-harmonic approximation, which lets the crystal soften as it swells, is no surer than the first order. Here the full approximation takes each frequency as a straight line in the strain. In our test on seven cubic crystals, a fifth to a third of its rise over the first-order value came from that simplification.", "In our test, a finer set of wavevectors typically moved the Grüneisen parameter of a group of modes by under 0.1, but by up to 0.4, and its mean frequency by up to 6%.", "The listed modes are at the volume of 0 K, and their Grüneisen parameters are for pressure from all sides. A single mode's is less sure than a group's, above all at a low frequency.", "In a metal the axes are much less sure than their mean.", "Left out are defects, melting and other changes of phase, and any anharmonicity beyond the modes' shift with strain.", "A mean coefficient is over the directions, and at one temperature unless a range is named. The bulk moduli are Reuss's bound. Those at 0 and 300 K are the static lattice's at those temperatures' volumes, so they have only the softening that comes from swelling. The modes are grouped by frequency, and their Grüneisen parameters are weighted by heat capacity. Those, the thermal pressures and any compliances are at the volume of 0 K with zero-point motion, and the mean coefficient is the thermal pressure over three times the modulus there.", "Wavevectors q are in the reciprocal axes of the conventional cell."], "caution": "Some of these results are doubtful; see the notes after them.", "values": {"mean_linear_expansion_at_300_K_1e-6_per_K": 12.2, "expansion_by_axis_at_300_K_1e-6_per_K": {"a": 15.0, "b": 15.0, "c": 6.7}, "thermal_pressure_by_axis_at_300_K_MPa_per_K": {"a": 3.1, "b": 3.1, "c": 2.1}, "compliances_at_0_K_per_TPa": {"S11 + S12": 8.01, "S13": -4.89, "S33": 18.0}, "mean_linear_expansion_by_temperature_1e-6_per_K": {"100 K": 9.5, "200 K": 11.7, "300 K": 12.2, "400 K": 12.4, "500 K": 12.6, "700 K": 12.7, "1000 K": 12.9, "1300 K": null}, "mean_linear_expansion_from_300_to_1000_K_1e-6_per_K": 12.6, "fully_quasi_harmonic_expansion_at_300_K_1e-6_per_K": 13.1, "electrons_part_of_expansion_1e-6_per_K": 0.1, "mean_gruneisen_parameter_at_300_K": 1.28, "mean_frequency_by_third_of_the_modes_cm-1": {"lowest": 68, "middle": 107, "highest": 161}, "gruneisen_parameter_by_third_of_the_modes": {"lowest": 0.8, "middle": 1.4, "highest": 1.8}, "part_of_mean_expansion_by_third_of_the_modes_1e-6_per_K": {"lowest": 2.4, "middle": 4.3, "highest": 5.4}, "thermal_pressure_at_300_K_MPa_per_K": 2.5, "zero_point_swelling_percent_of_volume": 0.34, "volume_at_300_K_Å3_per_atom": 20.88, "density_at_300_K_g_per_cm3": 7.05, "static_bulk_modulus_GPa": 70, "bulk_modulus_at_0_K_GPa": 69, "bulk_modulus_at_300_K_GPa": 67, "heat_capacity_at_constant_pressure_at_300_K_J_per_K_mol_atoms": 25.1, "specific_heat_at_300_K_J_per_g_K": 0.283, "electrons_part_of_heat_capacity_J_per_K_mol_atoms": 0.4, "calculated_wavevectors": [{"at": "q = (1/4, 0, 0)", "percent_of_zone": 12.5, "modes_as_cm-1_and_gruneisen_parameter": [[34, 1.0], [34, 2.5], [79, 1.7], [110, 1.6], [115, 1.6], [116, 1.5], [117, 1.6], [176, 1.73], [181, 1.79]]}, {"at": "q = (1/4, 1/4, 0)", "percent_of_zone": 12.5, "modes_as_cm-1_and_gruneisen_parameter": [[63, 1.9], [65, 1.1], [91, 1.4], [103, 1.0], [107, 1.8], [111, 1.2], [136, 1.6], [164, 1.8], [188, 1.74]]}, {"at": "q = (1/4, 0, 1/4)", "percent_of_zone": 25.0, "modes_as_cm-1_and_gruneisen_parameter": [[48, -0.3], [51, 1.3], [91, 1.5], [103, 1.5], [107, 1.4], [111, 0.8], [124, 2.0], [175, 1.72], [181, 1.78]]}, {"at": "q = (1/4, 1/4, 1/4)", "percent_of_zone": 25.0, "modes_as_cm-1_and_gruneisen_parameter": [[67, 0.0], [71, 0.7], [92, 1.4], [97, 0.7], [106, 1.4], [112, 2.0], [137, 1.6], [163, 1.7], [188, 1.82]]}, {"at": "q = (1/4, 0, 1/2)", "percent_of_zone": 12.5, "modes_as_cm-1_and_gruneisen_parameter": [[56, -1.2], [70, 1.3], [80, 0.8], [87, 1.3], [103, 0.5], [115, 1.7], [126, 2.0], [174, 1.73], [181, 1.76]]}, {"at": "q = (1/4, 1/4, 1/2)", "percent_of_zone": 12.5, "modes_as_cm-1_and_gruneisen_parameter": [[52, -2.5], [72, -0.3], [95, 0.8], [96, 1.3], [101, 1.7], [115, 2.1], [138, 1.7], [161, 1.7], [187, 1.91]]}]}, "measured": ["Measured: volume 20.76 Å³/atom (diffraction)."], "structure": {"cell": {"a": 4.297, "c": 3.872}, "sites": [["La", "1a", 0, 0, 0], ["Cu", "2d", "1/3", "2/3", 0.5]], "relaxed_in": "r²SCAN", "starting_structure": "a measured one from the Crystallography Open Database"}, "ground_state": {"method": "r²SCAN", "program": "dft", "energy_above_hull_meV_per_atom": 0, "magnetic_order": "none"}, "notes_on_the_results": {"notes": ["The wavevectors were chosen by the learned potentials PET-MAD and PET-OMat, which give 17.0 and 13.6 × 10⁻⁶/K for the mean coefficient at 300 K, on structures that the potentials relaxed and DFT didn't. In our tests such a set typically missed a denser one's mean coefficient by 1%, and one time in ten by 4%, and an axis by three times as much.", "By 1300 K its length along an axis has changed by over 1.7%, beyond which this first-order theory isn't trusted. At face value, and if the crystal stays solid, its mean coefficient is 13.0 × 10⁻⁶/K at 1300 K, which isn't counted as a result.", "Modes with a negative Grüneisen parameter cancel 5% of what the rest adds to the mean coefficient.", "In DFT the crystal has no imaginary mode at the wavevectors that were calculated for these numbers, near the volume that zero-point motion gives it. The electrons are smeared by 0.25 eV, which can hide an instability that comes from states near the Fermi level. The crystal is stable throughout the zone in the learned potentials PET-MAD and PET-OMat, on structures that the potentials relaxed and DFT didn't.", "A separate calculation of its harmonic spectrum, by frozen waves, found no imaginary mode at its own wavevectors."]}, "run_times": {"this_property": ["The learned potential PET-MAD, relaxation, and quasi-harmonic phonons in supercells (3-atom unit cell): 71 s on 4 vCPUs (AMD EPYC).", "The learned potential PET-OMat, relaxation, and quasi-harmonic phonons in supercells (3-atom unit cell): 53 s on 4 vCPUs (AMD EPYC).", "r²SCAN single point, 10 runs (3 atoms, 2,940 k-points): 11 to 16 s each on 4 vCPUs (AMD EPYC), summing to 2.2 min.", "r²SCAN single point, 56 runs (12 atoms): from 11 s (108 k-points) to 29 s (112 k-points) on 16 vCPUs, summing to 17 min.", "Together these used 4.8 vCPU-hours."]}}